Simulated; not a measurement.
{"formula": "Mg2Zn5Ga3", "space_group": "Ibam", "property": "electric field gradients and quadrupole couplings", "method": {"name": "r²SCAN", "program": "dft", "known_error": "In our tests on 74 crystals, 83 quadrupole couplings of various elements lay typically 10% from the measured ones, and within 25% four times in five, though small ones can be far off."}, "notes": ["The gradients are for atoms at rest. Vzz is the tensor's principal value of largest size. A coupling is the size of eQVzz/h, for the isotope's tabulated quadrupole moment Q (Stone, IAEA, INDC(NDS)-0833, 2021). A site's number counts its element's sites in the structure's order."], "caution": "Some of these results are doubtful; see the notes after them.", "values": {"sites": {"Mg": {"Vzz_1e21_V_per_m2": 0.65, "asymmetry": 0.11, "isotope": "25Mg", "quadrupole_coupling_size_MHz": 3.11, "highest_NQR_line_MHz": 0.93}, "Zn1": {"Vzz_1e21_V_per_m2": -1.4, "asymmetry": 0.04, "isotope": "67Zn", "quadrupole_coupling_size_MHz": 4.12, "highest_NQR_line_MHz": 1.23}, "Zn2": {"Vzz_1e21_V_per_m2": -1.29, "asymmetry": 0.03, "isotope": "67Zn", "quadrupole_coupling_size_MHz": 3.79, "highest_NQR_line_MHz": 1.14}, "Zn3": {"Vzz_1e21_V_per_m2": -5.39, "asymmetry": 0.03, "isotope": "67Zn", "quadrupole_coupling_size_MHz": 15.9, "highest_NQR_line_MHz": 4.77}, "Ga1": {"Vzz_1e21_V_per_m2": -2.17, "asymmetry": 0.59, "Vzz_axis": "along b", "isotope": "69Ga", "quadrupole_coupling_size_MHz": 8.96, "highest_NQR_line_MHz": 4.73}, "Ga2": {"Vzz_1e21_V_per_m2": -6.71, "asymmetry": 0.06, "Vzz_axis": "along b (towards a neighbouring Zn)", "isotope": "69Ga", "quadrupole_coupling_size_MHz": 27.7, "highest_NQR_line_MHz": 13.9}}}, "structure": {"cell": {"a": 10.845, "b": 11.62, "c": 5.44}, "sites": [["Mg", "8j", 0.1258, 0.2434, 0], ["Zn", "4a", 0, 0, 0.25], ["Zn", "8f", 0.2512, 0, 0.25], ["Zn", "8j", 0.1241, 0.6465, 0], ["Ga", "4b", 0.5, 0, 0.25], ["Ga", "8j", 0.1272, 0.8544, 0]], "relaxed_in": "r²SCAN", "starting_structure": "a calculated one from the Alexandria database"}, "ground_state": {"method": "r²SCAN", "program": "dft", "energy_above_hull_meV_per_atom": 60, "magnetic_order": "none"}, "notes_on_the_results": {"notes": ["At Ga1, a coarser mesh of k-points changes the gradient by 21%.", "By Löwdin's projections, Ga1's p orbital along the axis of Vzz holds 1.21 electrons, and the two across it 0.95 each on average; Ga2's p orbital along the axis of Vzz holds 1.30 electrons, and the two across it 1.17 each on average. These counts move charge from anions to cations, so they compare only between sites with like neighbours, and to about 0.03 electron. In our tests such counts followed large changes of a gradient, but not always those of about 10%.", "At Mg, Zn1, Zn2 and Zn3, a coarser mesh of k-points may change the gradient by up to a quarter, or by 0.04 × 10²¹ V/m² where it is small."]}, "run_times": {"this_property": ["r²SCAN single point with electric field gradients, 2 runs (20 atoms): 30 s (320 k-points) and 57 s (576 k-points) on 16 vCPUs (Intel Xeon).", "r²SCAN single point (20 atoms, 320 k-points): 42 s on 16 vCPUs (Intel Xeon).", "Together these used 34 vCPU-minutes."]}}